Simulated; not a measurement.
{"formula": "Cs2NpPu2S6", "space_group": "C2/m", "property": "magnetic ordering temperature, exchange couplings and magnons", "method": {"name": "r²SCAN linear response, with a classical Monte Carlo", "program": "The DFT code and UppASD 6.0.2", "known_error": "Our tests had too few crystals with such spins to give its error."}, "notes": ["These values belong to the calculated collinear order, which may well not be the real one, and another order would have others.", "Because of the f moments of Np and Pu, none of the figures below is given as a value.", "The spins are turned slightly, with all the electrons free to relax, and the energy is mapped on E = −Σ J e·e over pairs of unit vectors, so a positive J favours parallel spins.", "The response is on a k-mesh of 80 points, with 122 empty bands and a smearing of 0.05 eV.", "The Curie–Weiss temperature is much rougher than an ordering temperature, and can have the wrong sign where couplings compete.", "The remaining notes are on the crystal's structure and ground state.", "A partly filled 5f shell has several states in r²SCAN, and a calculation can end in one that is up to 0.1 eV per atom above the lowest, with another gap and another ranking of the magnetic orders.", "The ground state's moments on neptunium and plutonium are the spins alone, without the orbital moments that spin–orbit coupling brings. The real moments on neptunium and plutonium, and their order, may be quite different, or they may vanish.", "r²SCAN puts the filled 5f levels of neptunium and plutonium too high and the empty ones too low, so the real gap may be much wider than r²SCAN's.", "r²SCAN+rVV10 can choose the wrong magnetic order, or give one to a crystal that really has none."], "caution": "Some of these results are doubtful; see the notes after them.", "values": {"curie_temperature_K": null}, "structure": {"cell": {"a": 7.072, "b": 12.322, "c": 8.461, "beta": 106.48}, "sites": [["Cs", "4g", 0, 0.1687, 0], ["Np", "2c", 0, 0, 0.5], ["Pu", "4h", 0, 0.3341, 0.5], ["S", "4i", 0.2644, 0, 0.3213], ["S", "8j", 0.2217, 0.163, 0.6776]], "relaxed_in": "r²SCAN+rVV10", "starting_structure": "a calculated one from the Alexandria database"}, "ground_state": {"method": "r²SCAN+rVV10", "program": "dft", "energy_above_hull_meV_per_atom": 0, "magnetic_order": "ferromagnetic", "kind_of_order_is_decided_in_this_method": false}, "notes_on_the_results": {"notes": ["In this calculation it is an insulator. Its spins are Np 3.16 and Pu 4.92 μB, with what they induce around them. Spin–orbit coupling is left out, and the functional describes the f moments of Np and Pu badly, so what follows may be far from the truth.", "The chief couplings in meV, each with the first atom's number of such neighbours: Np–Pu +9.6 (4 at 4.08 Å), +8.3 (2 at 4.12 Å); Pu–Pu +5.6 (2 at 4.10 Å), +1.8 (1 at 4.10 Å).", "All of one atom's couplings add up to: Np +56.0, Pu +41.5 meV. The model fades them out between 7 and 14 Å, and each sum is of the faded ones, though the chief couplings are given whole.", "In the model this order is stable against every small turn, so no spiral, canting or other order lies lower.", "In a classical Monte Carlo (UppASD) it orders at 87 K, against 182 K in mean field. In one direction its order has next to no stiffness, since its layers or chains are hardly coupled or since couplings cancel, and a lone layer or chain of such spins never quite orders. So the Monte Carlo's figure is only an estimate: the temperature at which the order spreads across the finite sample that was simulated, or across one of its layers. Whether and where the real crystal orders would depend on its anisotropy and on quantum fluctuations, which are left out. The Curie–Weiss temperature is +159 K for these classical spins.", "Magnons, by UppASD's linear spin-wave theory without anisotropy: their band is 47 meV wide, and the stiffness D of ħω = Dq² is 14 meV Å², the geometric mean of three principal values that run from 0.32 to 100. That is an exchange stiffness A of 0.21 pJ/m.", "With the same couplings, quantum spins that all had one S would have mean-field and Curie–Weiss temperatures (S + 1)/S times as large as these classical ones. But the model's moments differ in size, and if the real spins do too, no such factor holds.", "The remaining notes are on the crystal's structure and ground state.", "The magnetic order is undecided, since the runs disagree on how the lowest states rank.", "The magnetic order is in doubt, since the runs that ranked the orders may have filled the orbitals differently."]}, "run_times": {"this_property": ["r²SCAN single point (11 atoms, 48 k-points, spin-polarised, light settings): 1.9 min on 4 vCPUs (Intel Xeon).", "r²SCAN single point with exchange couplings (11 atoms, 80 k-points, spin-polarised): 15 min on 16 vCPUs (Intel Xeon).", "UppASD, classical Heisenberg Monte Carlo temperature scan with the model's ground state and spin waves (3 spins and 135 couplings per cell, supercells of some thousands of spins): 57 s on 16 vCPUs (AMD EPYC).", "Together these used 4.4 vCPU-hours."]}}